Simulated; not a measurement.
{"formula": "CsHgF4", "space_group": "C2/c", "property": "refractive index and optical absorption", "method": {"name": "r²SCAN by independent particles, moved to HSE06's gap, without excitons, local fields, phonons or spin–orbit coupling", "program": "dft", "known_error": "We have no test on magnets, and in our tests on 54 other crystals with direct gaps over 1.2 eV, it missed the refractive index measured below the gap by 3% on average."}, "notes": ["The onsets share the error of HSE06's gap. We have no test on such magnets, and in our tests on 44 magnetic insulators of 3d metals HSE06 missed the measured gap by 0.7 eV on average.", "The remaining notes are on the crystal's structure and ground state.", "r²SCAN can choose the wrong magnetic order, or give one to a crystal that really has none."], "caution": "Some of these results are doubtful; see the notes after them.", "values": {"refractive_index_at_long_wavelengths": 1.74, "electronic_permittivity": 3.03, "refractive_index_at_589_nm": 1.93, "refractive_index_at_589_nm_by_polarisation": {"along c": 1.78, "along b": 1.84, "perpendicular to the bc plane": 2.15}, "birefringence_at_long_wavelengths": 0.157, "birefringence_at_589_nm": 0.373, "abbe_number": null, "onset_of_direct_absorption_at_1_per_μm_eV": 2.17, "onset_above_band_gap_eV": 0.03, "onset_of_direct_absorption_at_10_per_μm_eV": 2.31, "direct_absorption_at_589_nm_per_μm": 0, "efficiency_of_an_ideal_solar_cell_0.5_μm_thick_by_direct_absorption_percent": 9.5}, "structure": {"cell": {"a": 13.497, "b": 5.577, "c": 6.632, "beta": 107.37}, "sites": [["Cs", "4e", 0, 0.1951, 0.25], ["Hg", "4c", 0.25, 0.25, 0], ["F", "8f", 0.0967, 0.339, 0.9072], ["F", "8f", 0.2041, 0.0436, 0.6447]], "relaxed_in": "r²SCAN", "starting_structure": "a calculated one from the Alexandria database"}, "ground_state": {"method": "r²SCAN", "program": "dft", "energy_above_hull_meV_per_atom": 0, "magnetic_order": "antiferromagnetic"}, "notes_on_the_results": {"notes": ["Every transition is moved up by 1.27 eV, which makes the least direct gap 2.17 eV, as in HSE06. The band gap in HSE06 is 2.14 eV, and without phonons nothing is absorbed between the two.", "The transition across r²SCAN's least direct gap is weak: its Kane energy 2|p|²/m is 0.02 eV, as a mean over polarisations. The first transition at that point whose mean Kane energy is 1 eV or more lies 2.85 eV higher.", "Some polarisation reaches 1 per μm at 2.17 eV, and at 2.33 eV all of them do, a spread of 0.16 eV. The first polarisation lies nearly perpendicular to the bc plane and the last along b, 90° apart.", "Up to 9 eV, the mean ε₂, smoothed by 0.1 eV, has peaks of 0.97 at 2.3 eV, 2.7 at 3.4 eV and 4.6 at 5.0 eV.", "The mean index doesn't rise from 656 nm to 486, where it is 1.85 and 1.76, so it has no Abbe number.", "Sunlight (AM1.5G) offers 11.7 mA/cm² above the band gap of 2.14 eV, of which a film 500 nm thick on a mirror, with no reflection at its front, absorbs 5.7. With only the radiative loss of a perfect absorber with that gap, a film's efficiency would be 9.5%. That is as uncertain as the absorption near the edge.", "The shift exceeds the gap that it corrects, so the strength of the absorption near the edge is uncertain. Where that absorption is strong, the index is uncertain too, even at long wavelengths. In a magnet one shift for all transitions is crude, and those within an ion's own shell, which colour many such crystals, are missing. If p, d or f levels of Hg form a band edge, spin–orbit coupling mixes them, which can brighten a weak or forbidden transition, though not one that parity forbids, and can shrink the spread between polarisations.", "The remaining notes are on the crystal's structure and ground state.", "At its size, the gap in r²SCAN is typically 20 to 40% too narrow, by our tests, and can be under half the real one."]}, "run_times": {"this_property": ["HSE06 single point with band energies (24 atoms, 18 k-points, bands at 9 k-points, spin-polarised): 41 s on 16 vCPUs (AMD EPYC).", "r²SCAN single point with independent-particle optics (24 atoms, 96 k-points, 206 bands, k·p interpolation between the k-points, spin-polarised): 2.7 min on 16 vCPUs (Intel Xeon).", "r²SCAN single point with independent-particle optics (24 atoms, 96 k-points, 1 k-point for the optics, 34 empty bands, spin-polarised): 78 s on 16 vCPUs (Intel Xeon).", "Together these used 75 vCPU-minutes."]}}